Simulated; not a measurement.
{"formula": "La5CoAl2", "space_group": "Pbam", "property": "magnetic ground state among collinear orders", "method": {"name": "r²SCAN", "program": "dft", "known_error": "On metals of V to Ni other than oxides and halides in our tests, it told rightly whether a magnet has a net moment or is an antiferromagnet in 82 of 96, made strong magnets' net moments 14% too large on average, and gave moments to 13 of 22 that have no magnetic order. Its competing phases and elements may have used any of our builds. Put on one zero, their energies agreed within 0.13 meV per atom in nine of ten, but about one magnetic run in fifty ended in another state."}, "notes": ["r²SCAN puts the magnetic metals Cr, Fe and Co too low in energy beside many of their compounds, so one that has been made can seem unstable, most of all where that element is among its competing phases."], "structure": {"cell": {"a": 8.118, "b": 12.046, "c": 4.896}, "sites": [["La", "2a", 0, 0, 0], ["La", "4g", 0.1276, 0.307, 0], ["La", "4h", 0.185, 0.573, 0.5], ["Co", "2c", 0, 0.5, 0], ["Al", "4h", 0.0793, 0.8369, 0.5]], "relaxed_in": "r²SCAN", "starting_structure": "a calculated one from the Alexandria database"}, "values": {"magnetic_order": "none", "kind_of_order_is_decided_in_this_method": true, "net_moment_μB_per_formula_unit": 0.0}, "ground_state": {"method": "r²SCAN", "program": "dft", "energy_above_hull_meV_per_atom": 73}, "notes_on_the_results": {"notes": ["No lower state came from starting with parallel or opposed spins."]}}